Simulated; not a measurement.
{"formula": "V2Ni6Ru", "space_group": "C2/m", "property": "plasma frequency and Fermi velocity", "method": {"name": "r²SCAN", "program": "The DFT code and BoltzTraP2 26.3.1", "known_error": "In our tests on 28 metals, its plasma frequencies missed the measured ones by 13% in the median and were mostly too high, most of all in the magnets Fe and FeSn, at 1.7 and 2.6 times the measured."}, "notes": ["BoltzTraP2 interpolated the bands from 1593 irreducible k-points. The sums over the Fermi surface are at 300 K, without spin–orbit coupling. The plasma frequency is Drude's, unscreened. All electrons are taken to have one mean free path λ, which isn't calculated. Correlations that make electrons heavier are left out.", "These are the figures of the magnetic order that is given, and can change much with that order."], "caution": "The crystal's structure or ground state is in some doubt; see the notes after the results.", "values": {"plasma_frequency_eV": 3.0, "rms_fermi_velocity_1e5_m_per_s": 2.03, "resistivity_times_mean_free_path_1e-16_ohm_m2": 12.6, "lowest_plasma_frequency_eV": 2.82, "highest_plasma_frequency_eV": 3.2, "resistivity_times_mean_free_path_along_best_axis_1e-16_ohm_m2": 11.9, "resistivity_times_mean_free_path_along_worst_axis_1e-16_ohm_m2": 13.9, "spin_polarisation_of_current_percent": 14}, "structure": {"cell": {"a": 8.159, "b": 3.497, "c": 7.601, "beta": 110.82}, "sites": [["V", "4i", 0.3312, 0, 0.7707], ["Ni", "4i", 0.0034, 0, 0.6647], ["Ni", "4i", 0.3324, 0, 0.1123], ["Ni", "4i", 0.3333, 0, 0.4467], ["Ru", "2a", 0, 0, 0]], "relaxed_in": "r²SCAN", "starting_structure": "a calculated one from the Alexandria database"}, "ground_state": {"method": "r²SCAN", "program": "dft", "energy_above_hull_meV_per_atom": 45, "magnetic_order": "ferrimagnetic", "kind_of_order_is_decided_in_this_method": false}, "notes_on_the_results": {"notes": ["The plasma frequency is 3.20 eV at 6° from c, 2.96 along b and 2.82 at 6° from the normal to the bc plane, with a root mean square of 3.00.", "The resistivity times λ is 11.9 × 10⁻¹⁶ Ω m² along b, 12.1 at 17° from c and 13.9 at 17° from the normal to the bc plane, with a harmonic mean of 12.6.", "The mean plasma frequency is 2.27 eV for the majority spin and 1.96 eV for the minority spin, which add in squares. In these sums the two spins have 0.32 and 0.62 states per eV and atom, with root-mean-square velocities of 2.64 and 1.63 × 10⁵ m/s. With one relaxation time, the current's spin polarisation is 14%, in favour of the majority spin.", "The remaining notes are on the crystal's structure and ground state.", "The magnetic order is undecided, since the lowest states are too close to rank with confidence. DFT often gives a metal weak moments that the real one lacks, so this one's may not be real."]}, "run_times": {"this_property": ["r²SCAN single point with band energies, 9 runs (9 atoms, 980 k-points, spin-polarised): from 34 s (bands at 221 k-points) to 44 s (bands at 258 k-points) on 16 vCPUs (AMD EPYC), summing to 5.7 min.", "BoltzTraP2, band interpolation and Boltzmann transport, 3 runs (9 atoms): from 6 s (15 bands, 221 irreducible k-points) to 21 s (16 bands, 1,593 irreducible k-points) on 4 vCPUs (AMD EPYC), summing to 34 s.", "Together these used 94 vCPU-minutes."]}}